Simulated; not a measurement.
{"film": "amorphous In–Ga oxide (In:Ga = 3:1)", "defect": "an oxygen vacancy", "method": "Plane-wave PAW DFT in VASP 6.6.1, with the potentials In_d, Ga_d_GW, Zn, O and H, at 450 eV, in a periodic amorphous cell of about 72 metal atoms, made self-consistent at the one k-point (¼, ¼, ¼). Each run begins with a rough one in PBEsol, which in a charged cell gives a BRMIX warning, as it starts from neutral atoms. Every run is a single point at a structure that r²SCAN relaxed in our DFT code, in a cell that a learned potential had quenched. A defect's structure is a minimum from a search about one site. It needn't be the lowest there, nor its charge the stable one. The cell has one defect for about 100 O, and a uniform background cancels any charge. Its O are matched to the perfect film's by the least movement, which also names any vacant site, and a distance from the defect is from the nearest of that site and its H. r²SCAN and LAK are meta-GGAs, and HSE06 is a screened hybrid. A shift is a core electron's binding energy, as XPS sees it, less its element's mean in the perfect cell. An initial-state shift has no hole, and is that of the depth of r²SCAN's 1s level, for the metals too. A shift with the hole comes from the cost in total energy of taking an electron from one atom's O 1s, In 3d, Ga 2p or Zn 2p shell and out of the cell, while the valence electrons relax, without spin, and the atoms and the other core electrons are held. That cost less the 1s level's depth is set against its mean over eight O, or two atoms of that metal, drawn at random from the perfect cell, and the difference is added to the initial-state shift. A defect's cell is aligned with the perfect one on the levels of the half of the atoms that lie furthest from the defect. The atoms described are any hydroxyl's O, the nearest metal to any H on metal and, where electrons are trapped, the nearby metal or pair of metals whose spheres gain most s electrons in r²SCAN. Beside an H, those must also match the metals that hold the electrons in our DFT code. If that leaves no O or no metal, the most changed one is added, which is that within 4 Å whose 1s level the defect moves most, up or down. In, Ga and Zn count as bonded to O within 2.65, 2.35 and 2.5 Å, and to H within 2.45, 2.2 and 2.25, and H to O within 1.3.", "film's_making": "The film is modelled by 8 cubic, periodic and stoichiometric cells of 180 atoms, with no surface and no hydrogen of their own. A learned potential cooled each from a melt, at 10 K/ps from 1,900 to 700 K, at no pressure. r²SCAN relaxed the cells to zero pressure, though a cube keeps a shear stress of about 1 GPa, and aged them: it put a vacancy (neutral, and +2) or a proton at each O, or a hydride beside each metal atom, relaxed, undid that and relaxed again, and kept any form that was over 0.04 eV lower with no O–O or metal–metal bond. A wider search can still find lower ones. A sputtered or ALD film isn't made so, and its structure may differ.", "known_errors": "An initial-state shift can have the wrong sign beside a defect: in our first 450 or so defects, r²SCAN's hole added 0.4 to 1.0 eV at a hydroxyl, and took 0.3 to 1.0 eV from a metal with trapped electrons, 0.2 ± 0.1 from a hydride's metal and 0.1 ± 0.2 from an O beside a vacancy. Beside a charged defect that was alone, with no free carriers, the shifts would be roughly 0.2 eV higher for each positive charge and lower for each negative one, which can be 100% of them, and that isn't added. The few drawn atoms leave the zero of the shifts with a hole unsure by about 0.04 eV, or 8% of a shift of 0.5 eV. In five defects' cells, a cutoff of 600 eV or four k-points moved r²SCAN's shifts by at most 0.01 eV, or 2% of their mean size. Between gases, such shifts were within about 5% of those of PySCF with all electrons, though each metal had only two or three gases. No larger cell was tried, and no second code has repeated a film.", "lab_check": "Against hydroxyls' measured O 1s shifts in eight crystalline hydroxides and oxyhydroxides, r²SCAN's were 14% (0.16 eV) off on average, mostly too small, which passes our bar of 25%. LAK's and HSE06's were 12% off. In amorphous InGaZnO₄, ZnGa₂O₄ and ZnAl₂O₄, seven separations of O 1s from a metal's line, less the same in that metal's own oxide, were 92% (0.23 eV) off in r²SCAN, which misses that bar, though the sources themselves scatter by 0.1 to 0.3 eV. The shifts of metal–metal bonds in GaSe and InSe had the right sign and were 33% too small, but are too few for a test. No shift at a vacancy or a hydride was checked.", "series": "XPS shifts: oxygen vacancies in amorphous In–Ga oxide (In:Ga = 3:1)", "cell": {"name": "cell 4, site 170", "atoms_with_no_defect": "In54 Ga18 O108", "side_Å": 13.26, "film's_density_g/cm³": 6.51}, "charge": "+2", "metals_about_the_vacant_site_in_the_perfect_film": "In3", "atoms_within_4_Å_of_the_defect_or_described_below,_by_their_numbers_in_this_cell,_xyz_in_Å": "the vacant site: 0.00 0.00 0.00; O 170: 0.31 -1.99 0.01; In 23: -1.05 -1.23 1.46; In 20: -1.63 1.49 -0.66; In 12: 1.57 -1.14 -1.27; O 121: -2.59 0.09 0.60; O 114: -1.78 -0.25 -1.98; O 98: 2.45 -0.20 1.16; O 128: -0.48 0.51 2.67; O 160: 1.96 0.73 -1.88; O 76: -0.08 2.55 -1.60; O 93: -1.05 2.98 0.91; O 102: 0.47 -2.17 2.72; O 117: -2.19 -2.80 0.21; In 19: 1.62 -0.40 3.19; In 42: 3.17 1.68 0.48; In 2: -3.22 -1.44 -1.06; O 112: 0.55 -2.08 -2.99; In 0: 0.15 2.61 2.62; O 77: 1.79 3.05 1.28; In 24: -0.35 -3.81 -0.66; In 27: 0.81 1.79 -3.37", "atoms": [{"line": "O 1s of atom 170", "is": "the most changed O within 4 Å", "neighbours_(and_how_many_O_each_metal_has)": "In at 1.99 Å (4 O), In at 2.05 Å (5 O), In at 2.13 Å (6 O)", "from_the_defect_Å": 2.01, "in_the_perfect_film": "In at 1.99 Å (5 O), In at 2.06 Å (5 O), In at 2.17 Å (6 O)", "moved_from_there_Å": 1.1, "initial-state_shift_in_r²SCAN_eV": 0.31, "of_which_the_change_from_the_perfect_film_eV": 0.84, "shift_with_the_hole_eV": {"r²SCAN": 0.2, "LAK": 0.19, "HSE06": 0.25}}, {"line": "In 3d of atom 20", "is": "the most changed metal within 4 Å", "neighbours": "O at 2.07, 2.11, 2.11, 2.19 and 2.25 Å; nearest metal In at 3.16 Å", "from_the_defect_Å": 2.31, "in_the_perfect_film": "O at 2.10, 2.14, 2.18, 2.18, 2.22 and 2.30 Å; nearest metal In at 3.22 Å", "moved_from_there_Å": 0.23, "initial-state_shift_in_r²SCAN_eV": 0.32, "of_which_the_change_from_the_perfect_film_eV": 0.81, "shift_with_the_hole_eV": {"r²SCAN": 0.27, "LAK": 0.26, "HSE06": 0.3}}], "other_atoms_within_4_Å": {"columns": "the atom (and its neighbours), its distance from the defect in Å, its initial-state shift in r²SCAN, and the change in that from the perfect film, in eV", "rows": ["In 23 (6 O) 2.18 0.29 0.46", "In 12 (4 O, was 5 O) 2.32 0.13 0.45", "O 121 (In4) 2.66 0.95 0.73", "O 114 (In3) 2.68 0.43 0.60", "O 98 (In3) 2.72 0.03 0.07", "O 128 (In4) 2.76 0.10 0.23", "O 160 (In3, was In4) 2.81 0.22 0.10", "O 76 (In4) 3.01 0.13 0.21", "O 93 (In4) 3.29 -0.02 0.20", "O 102 (In4) 3.51 0.18 0.03", "O 117 (In4) 3.56 0.21 0.08", "In 19 (6 O) 3.60 -0.06 0.07", "In 42 (5 O) 3.62 -0.08 -0.13", "In 2 (5 O) 3.68 0.14 0.36", "O 112 (In4) 3.68 0.37 0.27", "In 0 (6 O) 3.70 0.08 0.07", "O 77 (In3Ga) 3.76 0.14 0.00", "In 24 (5 O) 3.88 0.47 0.41", "In 27 (5 O) 3.90 0.11 0.08"]}, "initial-state_shifts_in_r²SCAN_of_the_cell's_107_O": {"mean_change_from_the_perfect_film_of_the_12_within_4_Å_eV": 0.28, "greatest_eV": {"here": 0.95, "at_the_same_sites_in_the_perfect_film": 0.73}, "number_over_+0.8_eV": {"here": 1, "at_the_same_sites_in_the_perfect_film": 0}}, "rough_addition_to_the_shifts_beside_the_defect_if_it_were_alone,_with_no_background_or_free_carriers,_as_a_point_charge_in_the_film's_calculated_static_permittivity_eV": 0.34, "mean_seconds_for_one_hole_on_16_vCPUs,_with_the_last_two_starting_from_r²SCAN's_orbitals": {"the start in PBEsol": 352, "r²SCAN": 555, "LAK": 764, "HSE06": 3088}, "run_times": ["r²SCAN ground state, with core levels and field gradients, in VASP, 2 runs (179 to 180 atoms): 371 to 552 s each on 16 vCPUs (AMD EPYC).", "single points with a core hole in r²SCAN, then LAK, then HSE06, in VASP, 2 runs (179 atoms): 4,551 to 4,971 s each on 16 vCPUs (AMD EPYC).", "LAK ground state, with core levels and field gradients, in VASP (179 atoms): 1,170 s on 16 vCPUs (AMD EPYC).", "HSE06 ground state, with core levels and field gradients, in VASP (179 atoms): 3,492 s on 16 vCPUs (AMD EPYC)."]}